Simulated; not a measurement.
{"formula": "CsBa2UO5", "space_group": "Immm", "property": "altermagnetism and spin splitting", "method": {"name": "r²SCAN+U (U = 1 eV on uranium)", "program": "dft", "known_error": "Its classing of a given order agreed with a second analysis for all 137 antiferromagnets in our tests, so it is as sure as the calculated order and structure."}, "notes": ["These values belong to the calculated collinear order, which may well not be the real one, and another order would have others.", "The values leave out spin–orbit coupling.", "The remaining notes are on the crystal's structure and ground state.", "The moments on uranium are the spins alone, without the orbital moment, which opposes the spin and is usually as large or larger. The real moments on uranium, and their order, may be quite different, or they may vanish.", "In our tests on UO₂, CeO₂ and CeF₃, the gap in r²SCAN+U was about 1 to 3 eV too narrow (against the measured gaps in Chen and Kaltsoyannis, J. Phys. Chem. C 126, 11426, 2022; Lukens et al., Chemical Science, 2023; and Itoh et al., Journal of Luminescence, 2009).", "With spin–orbit coupling a gap in r²SCAN+U is usually too narrow, so it needn't be nearer the real one than the gap without.", "r²SCAN+U can choose the wrong magnetic order, or give one to a crystal that really has none."], "structure": {"cell": {"a": 4.435, "b": 6.722, "c": 12.256}, "sites": [["Cs", "2a", 0, 0, 0], ["Ba", "4j", 0.5, 0, 0.2735], ["U", "2c", 0.5, 0.5, 0], ["O", "2d", 0.5, 0, 0.5], ["O", "8l", 0, 0.2115, 0.3689]], "relaxed_in": "r²SCAN+U (U = 1 eV on uranium)", "starting_structure": "a calculated one from the Alexandria database"}, "values": {"is_altermagnet": false, "largest_spin_moment_within_a_sphere_μB": 0.91}, "ground_state": {"method": "r²SCAN+U", "program": "dft", "energy_above_hull_meV_per_atom": 0, "magnetic_order": "antiferromagnetic"}, "notes_on_the_results": {"notes": ["In the calculated order, spins are opposed in all of the U–U pairs at 4.43 Å. The real crystal's pattern can be another.", "It isn't an altermagnet, since a translation takes one spin's atoms to the other's, which makes the two spins' bands the same at every k-point. None of the orders that were searched is one."]}}